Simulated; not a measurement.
{"formula": "SrYNi2In4", "space_group": "Amm2", "property": "optical response and colour of a metal", "method": {"name": "r²SCAN", "program": "dft", "known_error": "In our tests on 21 metals, its reflectance near 633 nm missed the measured one by 4 percentage points in the median, but by 19 to 28 in copper, TiN and AuAl₂, and in an earlier test by 38 in VN."}, "notes": ["The spectrum is that of independent particles, without local fields or spin–orbit coupling. The free electrons' damping isn't calculated, but taken as 0.1 eV. The transitions between bands are smeared by 0.1 eV, and their lifetimes, which would smooth peaks and dips, are left out.", "A reflectance is a flat surface's at normal incidence, and the colour is that of its mirror reflection in daylight. They and ε are means over polarisations. The film is free-standing and has that mean ε, and the sunlight is AM1.5G. The sphere is far smaller than the wavelength, and a value for a range is a mean over photon energy.", "The lowest plasmon is taken as the first energy at which ε₁ rises through zero with an ε₂ under 2, or under 5 if that zero is sharp. The strongest peak of energy loss can lie far higher. Over 8 eV ε₁ often grazes zero, so the plasmon can be many eV wide, and another zero could have counted. Its energy hasn't been tested against measurement."], "structure": {"cell": {"a": 7.54, "b": 4.331, "c": 10.699}, "sites": [["Sr", "2a", 0, 0, 0], ["Y", "2b", 0.5, 0, 0.1219], ["Ni", "2a", 0, 0, 0.2786], ["Ni", "2b", 0.5, 0, 0.8447], ["In", "4c", 0.2026, 0, 0.7124], ["In", "4c", 0.3069, 0, 0.4087]], "relaxed_in": "r²SCAN", "starting_structure": "a calculated one from the Open Quantum Materials Database"}, "values": {"unscreened_plasma_energy_of_free_electrons_eV": 3.71, "least_unscreened_plasma_energy_over_polarisations_eV": 3.45, "polarisation_of_plasmon_and_onset": "along b", "lowest_plasmon_eV": 12.14, "interband_onset_eV": null, "reflectance_percent": {"450 nm": 50, "550 nm": 51, "633 nm": 54, "650 nm": 54}, "permittivity_at_633_nm": {"ε1": -1.7, "ε2": 19}, "interband_ε2": {"0.5 eV": 60, "0.75 eV": 38, "1 eV": 29, "1.25 eV": 21, "1.5 eV": 20, "2 eV": 18, "3 eV": 15, "5 eV": 6.8}, "plasmonic_quality_−ε1/ε2_at_633_nm": 0.09, "colour_CIELAB": {"L*": 77, "a*": 1, "b*": 1, "C*": 2}, "sunlight_absorbed_by_an_opaque_piece_percent": 43, "daylight_through_a_10_nm_film_percent": 26, "width_of_hyperbolic_range_eV": 0.0, "absorption_of_a_small_sphere_in_water_um2_per_um3": {"400 to 700 nm": 16, "700 to 1350 nm": 6.5}, "mean_interband_ε2_from_800_to_2500_nm": 31}, "ground_state": {"method": "r²SCAN", "program": "dft", "energy_above_hull_meV_per_atom": 72, "magnetic_order": "none"}, "notes_on_the_results": {"notes": ["The free electrons' plasma energy is 3.71 eV (3.5 along a, 4.2 along b and 3.5 along c). The plasmon is given for light polarised along b, where the crystal conducts best. That polarisation's ε₁ first rises through zero at 1.38 eV, but with an ε₂ of 19 that is too damped to count as a plasmon. The lowest zero that is sharp, or has little loss, is the plasmon at 12.14 eV.", "For light polarised along b, the ε₂ of the transitions between bands is already over 1 at 0.3 eV, the lowest energy that is looked at, so no onset is given. A clear window, in which it stays under 1 just above the plasmon, is looked for only where the plasmon lies under 5 eV.", "At 633 nm, by axis, ε is 4.1 + 15i along a, −2.9 + 16i along b and −6.1 + 27i along c. Depending on the polarisation, it reflects 44% along a, 54% along b and 63% along c, a contrast of 18 points by the unrounded values.", "The absorption of a small sphere of it in water has no strong, clear peak between 0.5 and 5 eV, but rises to 76 μm² per μm³ by 5 eV. The sphere's plasmon needs ε₁ near −3.5 and a small ε₂.", "From 0.98 eV to 2.85 eV, ε₁ is negative for one polarisation and positive for another, and that is the widest of several such stretches. But to count as hyperbolic it has to be larger in size than ε₂ in both, and no such range is 0.05 eV wide. Within that stretch it comes nearest at 1.16 eV, where ε is −16 + 18i along a, −10 + 21i along b and 9.4 + 27i along c."]}, "run_times": {"this_property": ["r²SCAN single point with independent-particle optics (8 atoms, 320 k-points, 80-point k-mesh for the optics, 126 bands, k·p interpolation between the k-points): 2.8 min on 4 vCPUs (Intel Xeon)."]}}